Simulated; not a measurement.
{"formula": "Li4MnSnW2O12", "space_group": "P1", "property": "relaxed structure and formation energy", "method": {"name": "r²SCAN+U (U = 1.7 eV on Mn and 3 eV on W)", "program": "dft", "known_error": "On oxides and halides with a U in our tests, it missed measured formation enthalpies by 0.03 eV per atom and volumes by 1% on average. Its competing phases and elements may have used any of our builds. Put on one zero, their energies agreed within 0.13 meV per atom in nine of ten, but about one magnetic run in fifty ended in another state."}, "notes": ["A learned potential took the relaxation's first steps, and DFT finished it. No distortion of lower symmetry was looked for, except any that an order of spins or orbitals brings, so the crystal may be unstable against one.", "The values with spin–orbit coupling rest on a further run, with no atom moved and the spins started along c. All the others leave it out.", "The hull is built from a list of measured and predicted phases of these elements, in the same method. Most of those were relaxed by a learned potential and then loosely by DFT, which in a few left the potential's cell as it was.", "The energies of the metals with a U, and of O₂, F₂ and Cl₂, each have a shift that is fitted to measured formation enthalpies.", "A label such as Li1 counts that element's sites, in the structure's order.", "Our list of phases has no other structure of this formula, so none was compared.", "The relaxed crystal is itself among the listed phases, one from the Materials Project.", "The formation energy isn't corrected for spin–orbit coupling.", "In our tests on oxides, the gap in r²SCAN with a U missed measured ones by 0.5 eV on average, and was about as often too wide as too narrow.", "r²SCAN+U can choose the wrong magnetic order, or give one to a crystal that really has none."], "caution": "Some of these results are doubtful; see the notes after them.", "structure": {"cell": {"a": 5.047, "b": 5.349, "c": 7.396, "alpha": 94.67, "beta": 90.07, "gamma": 90.02}, "sites": [["Li", "1a", 0, 0, 0], ["Li", "1a", 0.0018, 0.0133, 0.4663], ["Li", "1a", 0.4921, 0.5086, 0.4733], ["Li", "1a", 0.4925, 0.5325, 0.9883], ["Mn", "1a", 0.4923, 0.9485, 0.2596], ["Sn", "1a", 0.9969, 0.4416, 0.7677], ["W", "1a", 0.5035, 0.9429, 0.76], ["W", "1a", 0.9908, 0.4461, 0.2667], ["O", "1a", 0.1235, 0.4112, 0.0303], ["O", "1a", 0.1791, 0.0973, 0.7145], ["O", "1a", 0.1968, 0.7279, 0.3346], ["O", "1a", 0.2926, 0.2267, 0.3366], ["O", "1a", 0.337, 0.6169, 0.7157], ["O", "1a", 0.3725, 0.9148, 0.0264], ["O", "1a", 0.619, 0.9308, 0.5245], ["O", "1a", 0.6708, 0.2409, 0.8448], ["O", "1a", 0.6891, 0.6248, 0.2164], ["O", "1a", 0.7995, 0.1206, 0.2157], ["O", "1a", 0.8011, 0.7578, 0.8468], ["O", "1a", 0.8678, 0.4203, 0.5107]], "relaxed_in": "r²SCAN+U (U = 1.7 eV on Mn and 3 eV on W)", "before_relaxation": {"source": "a calculated one from the Materials Project", "space_group": "P1", "cell": {"a": 5.146, "b": 5.429, "c": 7.502, "alpha": 94.27, "beta": 90.03, "gamma": 90.01}, "sites": [["Li", "1a", 0, 0, 0], ["Li", "1a", 0.0001, 0.0122, 0.469], ["Li", "1a", 0.4934, 0.5192, 0.472], ["Li", "1a", 0.4941, 0.5339, 0.9873], ["Mn", "1a", 0.4946, 0.9524, 0.262], ["Sn", "1a", 0.998, 0.4505, 0.7635], ["W", "1a", 0.5008, 0.9516, 0.7628], ["W", "1a", 0.9941, 0.449, 0.2638], ["O", "1a", 0.125, 0.4242, 0.0249], ["O", "1a", 0.1798, 0.11, 0.7093], ["O", "1a", 0.1988, 0.7397, 0.3303], ["O", "1a", 0.2929, 0.2392, 0.3336], ["O", "1a", 0.3366, 0.6271, 0.712], ["O", "1a", 0.3761, 0.9269, 0.0195], ["O", "1a", 0.6167, 0.9395, 0.5193], ["O", "1a", 0.6725, 0.2535, 0.8399], ["O", "1a", 0.691, 0.637, 0.2116], ["O", "1a", 0.8017, 0.1332, 0.2134], ["O", "1a", 0.8055, 0.7692, 0.8382], ["O", "1a", 0.8686, 0.4356, 0.5073]]}}, "values": {"formation_energy_eV_per_atom": -2.174, "energy_above_hull_meV_per_atom": 59, "band_gap_eV": 1.73, "density_g_per_cm3": 6.35, "volume_Å3_per_atom": 9.95, "magnetic_order": "ferromagnetic", "kind_of_order_is_decided_in_this_method": false, "net_moment_μB_per_formula_unit": 3.0, "band_gap_with_spin_orbit_eV": 1.73, "dimensions_of_bonding": 3, "is_polar": true, "nearest_neighbours_Å": {"Mn–O": 1.82, "W–O": 1.83, "Li–O": 1.93, "Sn–O": 2.0}, "neighbours": {"Li1": "6 O (3 at 1.93 to 1.95 and 3 at 2.28 to 2.44 Å) [LiO₆ octahedron, uneven bonds, angles 71 to 119°]", "Li2 and Li3": "6 O at 1.98 to 2.35 Å [LiO₆ octahedron, uneven bonds, angles 71 to 114°]", "Li4": "6 O at 1.98 to 2.28 Å [LiO₆ octahedron, uneven bonds, angles 71 to 113°]", "Mn": "6 O at 1.82 to 2.07 Å [MnO₆ octahedron, uneven bonds, angles 84 to 97°]", "Sn": "6 O at 2.00 to 2.07 Å [SnO₆ octahedron, angles 84 to 96°]", "W1 and W2": "6 O at 1.83 to 2.10 Å [WO₆ octahedron, uneven bonds, angles 82 to 98°]", "O1, O2, O5, O8, O11 and O12": "1 W at 1.87 to 1.94 Å, 2 Li (1 at 1.93 to 2.06 and 1 at 2.24 to 2.44 Å) and 1 Sn at 2.00 to 2.07 Å", "O3 and O4": "1 W at 1.87 to 2.02 Å, 2 Li at 2.00 to 2.20 Å and 1 Mn at 1.85 to 2.01 Å", "O6": "1 Mn at 1.82 Å, 2 Li at 1.95 and 2.13 Å and 1 W at 2.10 Å", "O7 and O9": "1 W at 1.83 to 1.85 Å, 2 Li (1 at 1.98 to 2.04 and 1 at 2.28 to 2.35 Å) and 1 Mn at 2.00 to 2.07 Å", "O10": "1 Mn at 1.85 Å, 2 Li at 1.95 and 2.23 Å and 1 W at 2.00 Å"}, "shortest_distances_of_other_pairs_Å": {"Li–W": 2.85, "Li–Mn": 2.87, "Li–Sn": 3.0, "Li–Li": 3.44, "Sn–W": 3.65, "Mn–W": 3.66}, "lowest_mixture_of_other_formulas": [{"formula": "Li2WO4", "space_group": "I4_1/amd", "share_of_atoms": 0.42, "formation_energy_eV_per_atom": -2.369, "structure_is_from": "the Materials Project"}, {"formula": "Li2W2O7", "space_group": "P-1", "share_of_atoms": 0.22, "formation_energy_eV_per_atom": -2.312, "structure_is_from": "the Materials Project"}, {"formula": "Li4Mn5O12", "space_group": "C2/c", "share_of_atoms": 0.21, "formation_energy_eV_per_atom": -2.07, "structure_is_from": "the Materials Project"}, {"formula": "SnO2", "space_group": "P4_2/mnm", "share_of_atoms": 0.15, "formation_energy_eV_per_atom": -1.968, "structure_is_from": "the Materials Project"}], "energy_above_that_mixture_meV_per_atom": 59}, "notes_on_the_results": {"notes": ["Another state ties with parallel spins, which are shown by convention.", "Through its 6 O, each Li shares faces with 0 to 1 Mn, 0 to 1 Sn and 0 to 1 W, edges with 0 to 2 Mn, 0 to 2 Sn and 0 to 3 W, and corners with 6 Li (Li–O–Li 111 to 127°), 0 to 2 Mn, 0 to 2 Sn and 0 to 3 W. Through its 6 O, Mn shares a face with 1 Li, edges with 3 Li, and corners with 3 Li and 6 W. Through its 6 O, Sn shares a face with 1 Li, edges with 3 Li, and corners with 3 Li and 6 W. Through its 6 O, W1 shares a face with 1 Li, edges with 3 Li, and corners with 3 Li, 2 Mn and 4 Sn. Through its 6 O, W2 shares a face with 1 Li, edges with 3 Li, and corners with 3 Li, 4 Mn and 2 Sn.", "The formation energy is relative to bcc Li, Mn's fitted energy, grey Sn, W's fitted energy and O₂'s fitted energy.", "The magnetic order is undecided, since the lowest states are too close to rank with confidence.", "The gap depends on the order: in r²SCAN+U and on the same k-points, another state, with opposed spins and no net moment, has a gap that is 0.17 eV wider.", "Occupations of the d shells' natural orbitals, out of 1 for each spin, with U = 1.7 eV on Mn and 3 eV on W: Mn, majority 0.99 × 3, 0.48, 0.47 and minority 0.30 × 2, 0.15, 0.14, 0.13; W1, 0.40, 0.39, 0.34, 0.33, 0.32 in both spins; W2, 0.40 × 2, 0.35, 0.33 × 2 in both spins.", "Whether the band gap is direct is left open, since the calculated cell is nearly 2 copies of a smaller one, whose bands it folds together."]}, "run_times": {"relaxation_and_ground_state": ["The learned potential PET-OMat, first guess at the structure, which DFT may not use (20 atoms): 14 s on 4 vCPUs (AMD EPYC).", "r²SCAN+U single point, 17 runs (spin-polarised): from 8 s (20 atoms, 72 k-points, light settings) to 93 s (40 atoms, 96 k-points) on 16 vCPUs, summing to 7.8 min.", "r²SCAN+U single point (20 atoms, 54 k-points, light settings): 26 s on 4 vCPUs (Intel Xeon).", "r²SCAN+U relaxation (20 atoms, 54 k-points, spin-polarised, 9 steps): 50 s on 16 vCPUs (Intel Xeon).", "r²SCAN+U single point with band energies, 3 runs (20 atoms, spin-polarised): from 11 s (36 k-points, bands at 13 k-points) to 64 s (192 k-points, bands at 133 k-points) on 16 vCPUs, summing to 95 s.", "r²SCAN+U+SOC single point with band energies (20 atoms, 36 k-points, bands at 13 k-points): 40 s on 16 vCPUs (Intel Xeon).", "Together these used 3.0 vCPU-hours."]}}